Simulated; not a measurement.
{"formula": "DyRh2Si2", "space_group": "I4/mmm", "property": "Bader charges", "method": {"name": "r²SCAN, with Bader's analysis of the density", "program": "our DFT code", "known_error": "In our tests on ten compounds of lanthanides with 4f in the core, our DFT code's charge on the lanthanide was 0.03 to 0.08 e higher than VASP's, and no other element's differed by more."}, "notes": ["A Bader charge is not an oxidation state: in a salt it's usually smaller, and in an alloy it also counts how the atoms share the space.", "Our own script averages the atoms' charges, and gives any maximum of the density on a bond between two like atoms of a non-metal or metalloid to those atoms.", "Electrons between the atoms, as in an electride, count as an atom's unless the density has a maximum there.", "The remaining notes are on the crystal's structure and ground state.", "Dy is calculated as trivalent, with its 4f electrons held in the core, so their moment and levels are left out. Its PAW file is pslibrary's, regenerated with an added f projector that was set by agreement with VASP."], "values": {"mean_charges_e": {"Dy": 1.68, "Rh": -1.07, "Si": 0.23}, "mean_basin_volumes_Å3": {"Dy": 15.7, "Rh": 18.6, "Si": 13.9}}, "structure": {"cell": {"a": 4.034, "c": 9.937}, "sites": [["Dy", "2a", 0, 0, 0], ["Rh", "4d", 0, 0.5, 0.25], ["Si", "4e", 0, 0, 0.3778]], "relaxed_in": "r²SCAN", "starting_structure": "a calculated one from the Materials Project"}, "ground_state": {"method": "r²SCAN", "program": "our DFT code", "energy_above_hull_meV_per_atom": 0, "magnetic_order_without_4f_moments": "none"}, "run_times": {"this_property": ["Our DFT code, r²SCAN single point with Bader charges (5 atoms, 1,125 k-points): 28 s on 4 vCPUs (AMD EPYC)."]}}